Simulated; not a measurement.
{"material": "A free film of rock salt (Fm-3m) AlN with (110) faces, 12 layers of cations thick, at its crystal's own lattice, bare", "series": ["A free film of rock salt (Fm-3m) AlN with (110) faces, at its crystal's own lattice, bare. What changes is the thickness.", "A free film of a compound in the phase rock salt (Fm-3m) with (110) faces, 12 layers of cations thick, at its crystal's own lattice, bare. What changes is the compound."], "method": "Plane-wave PAW DFT in VASP 6.6.1, with static nuclei and a 600 eV cutoff, on a neutral periodic film of Al12N12 with 14 Å of vacuum and a dipole correction. It was cut from the crystal's r²SCAN+rVV10 structure (indexed on a cell of 4.030, 4.030 and 4.030 Å at 90.0°, 90.0° and 90.0°), with a face of 2.850 × 4.030 Å at 90.0°. Energies are on a 5×2 k-mesh that is shifted off Γ. Levels are on a 6×4 one with Γ, which can miss a band's edge, and so are HSE06's energies, as differences from r²SCAN+rVV10's. One-shot HSE06 is HSE06's energy and levels on r²SCAN+rVV10's orbitals, without self-consistency. There is no vibrational energy, substrate or electrode. The learned potential PET-MAD, with an electrostatic term of ours, relaxed 124 arrangements of a face on 1 cut between the layers of cations, with the inside held, and then 10 whole films. It also relaxed 8 starts made from the forms that like films take at another thickness or strain, in a smaller cell or in a like compound. With steps from PET-MAD, r²SCAN+rVV10 relaxed 1 structure. No larger cell was searched, and no other phase unless this film or a like one fell into it. Every atom was free, with no symmetry. The other functionals' values are single points on that structure and on its crystal's. By our own marks, a film keeps its phase if at most a twentieth of its middle layers' bonds break, as few are new, and as vectors they lie within 0.35 Å of the crystal's on average. A bond that moves by over 1.2 Å counts as broken.", "known_errors": ["r²SCAN+rVV10's bare surface energies, as means over Wulff shapes, against 17 measured on oxides, nearly all by calorimetry on powders: 28% off on average (our mark is 25%), and 7 are too large in size; the changes between them are 79% off (mark 50%), and 37 of 49 go the right way. This missed our marks. The measurements disagree too: monoclinic ZrO2 has 3.45 J/m² by its heat of solution (Radha et al., 2009), and 1.93 by that of adsorbing water (Drazin and Castro, 2015).", "r²SCAN+rVV10's shifts of the outer atoms, against 18 from diffraction on TiO2, Al2O3, MgO and ZnO: 64% off on average (our mark is 40%), and 12 are too large in size; 16 of 18 have the right sign. This missed our marks.", "The crystals' ionisation energies in HSE06, one-shot or self-consistent, against 9 from photoemission on oxides and GaN: 7% off on average (our mark is 10%), and 3 are too large in size; the changes between them are 71% off (mark 50%), and 24 of 27 go the right way. This missed our marks.", "A search with twice the effort, from another seed, found a lower form, by over 0.02 J/m², in 0 of 40 bare films that keep their phase. The largest gain was 0.00 J/m², or 0% of their mean surface energy.", "The records give the forms so found, but a film with no such start may have missed as much.", "In PBEsol, Quantum ESPRESSO's energies for each area differ from VASP's by 1.1% on average, in 82 of our bare films.", "On average over the 39 of our bare AlN films that had both, one-shot HSE06 differs from self-consistent HSE06 by 0.2% in the energy for each area, +0.12 eV (+1.9%) in the ionisation energy and +0.01 eV (+0.3%) in the gap."], "thickness_at_the_crystal's_density_nm": 1.71, "r²SCAN+rVV10_phase": "Of the 36 bonds that its middle has as cut, it has broken 0, and it has made 0 new. As vectors they lie 0.01 Å from the crystal's. The coordination there is 6.0. So it keeps its phase.", "energies": {"about": "The film's energy over that of its crystal, for the area of its two faces, so it's their mean.", "surface_energy_J_per_m2": {"r²SCAN+rVV10": 3.818, "r²SCAN": 3.549, "PBEsol": 3.426, "LDA": 3.592, "one-shot HSE06": 3.528, "spread_as_percent_of_the_main_value": 10}, "the_compound's_usual_phase": "wurtzite (P6₃mc)", "the_film's_energy_over_that_phase's_crystal_meV_per_cation": {"r²SCAN+rVV10": 745.2, "r²SCAN": 755.0, "PBEsol": 616.4, "LDA": 617.1, "one-shot HSE06": 735.8}, "its_own_crystal's_part_of_that_meV_per_cation": {"r²SCAN+rVV10": 289.1, "r²SCAN": 331.0, "PBEsol": 207.2, "LDA": 188.1, "one-shot HSE06": 314.4}}, "r²SCAN+rVV10_stress": {"about": "The film's stress beyond its crystal's, as the mean of its two faces. It's positive where a face would shrink, and x is along the cell's first axis.", "surface_stress_N_per_m": {"xx": -8.62, "yy": 10.98, "xy": 0.01}}, "levels_eV": {"the_top's_vacuum_over_the_bottom's": {"r²SCAN+rVV10": 0.0, "r²SCAN": 0.0, "PBEsol": 0.0, "LDA": 0.0}, "about_the_edges": "Against the vacuum beside each face. The film's own edges are its last filled and first empty levels, wherever in the film they lie. The crystal's edges are those of the bulk, placed by the mean potential at the middle layers' cations, so they leave out surface states and confinement.", "the_film's_own_edges": {"r²SCAN+rVV10": {"top": {"ionisation_energy": 4.75, "electron_affinity": 3.15}, "bottom": {"ionisation_energy": 4.75, "electron_affinity": 3.15}, "gap": 1.61}, "one-shot HSE06": {"top": {"ionisation_energy": 5.39, "electron_affinity": 2.96}, "bottom": {"ionisation_energy": 5.39, "electron_affinity": 2.96}, "gap": 2.44}}, "the_crystal's_edges": {"r²SCAN+rVV10": {"top": {"ionisation_energy": 5.57, "electron_affinity": 0.01}, "bottom": {"ionisation_energy": 5.57, "electron_affinity": 0.01}, "gap": 5.56}, "one-shot HSE06": {"top": {"ionisation_energy": 6.12, "electron_affinity": 0.14}, "bottom": {"ionisation_energy": 6.12, "electron_affinity": 0.14}, "gap": 5.98}}}, "r²SCAN+rVV10_structure": {"about": "Coordinations are Hoppe's effective ones, with their weighted bond lengths. An anion's charge is Bader's, with its hydrogens'. A face's anions are those down to 1.2 Å under its outer layer of cations.", "space_group_within_0.05_A": "Pmmn", "its_cut_leaves_two_like_faces": true, "the_crystal": {"coordination": 6.0, "bond_A": 2.015, "bader_charge_e": 2.48, "anions": ["1 N on 6 cations at 2.01 Å, -2.48 e"]}, "layers_of_cations_from_the_top": {"coordination": [3.9, 5.8, 6.0, 6.0, 6.0, 6.0, 6.0, 6.0, 6.0, 6.0, 5.8, 3.9], "bond_A": [1.957, 1.995, 2.016, 2.013, 2.015, 2.015, 2.015, 2.015, 2.013, 2.016, 1.995, 1.958], "bader_charge_e": [2.29, 2.46, 2.47, 2.47, 2.47, 2.47, 2.47, 2.47, 2.47, 2.47, 2.46, 2.29]}, "spacings_between_them_A": [1.202, 1.553, 1.374, 1.45, 1.412, 1.434, 1.412, 1.449, 1.374, 1.553, 1.202], "their_changes_from_the_crystal's_percent": [-15.7, 9.0, -3.6, 1.7, -0.9, 0.6, -0.9, 1.7, -3.6, 9.0, -15.6], "each_face's_anions_and_any_foreign_ones_inside": {"top": ["1 N on 4 cations at 1.97 Å, -2.27 e"], "bottom": ["1 N on 4 cations at 1.97 Å, -2.27 e"]}, "cell_A": [[2.85, 0.0, 0.0], [0.0, 4.03, 0.0], [0.0, 0.0, 29.6]], "fractional_positions": {"N": "0.9911 0.4955 0.7634; 0.4912 0.9955 0.7172; 0.9915 0.4955 0.6681; 0.4916 0.9955 0.6205; 0.9917 0.4955 0.5721; 0.4919 0.9955 0.5241; 0.9920 0.4955 0.4759; 0.4920 0.9955 0.4279; 0.9921 0.4955 0.3795; 0.4921 0.9955 0.3319; 0.9922 0.4955 0.2828; 0.4922 0.9954 0.2366", "Al": "0.9912 0.9955 0.7604; 0.4912 0.4955 0.7198; 0.9915 0.9955 0.6673; 0.4916 0.4955 0.6209; 0.9917 0.9955 0.5719; 0.4919 0.4955 0.5242; 0.9920 0.9955 0.4758; 0.4920 0.4955 0.4281; 0.9921 0.9955 0.3791; 0.4921 0.4955 0.3327; 0.9922 0.9955 0.2802; 0.4922 0.4954 0.2396"}}, "run_times": ["a crystal's r²SCAN+rVV10 relaxation in VASP, with steps from PET-MAD, 2 runs (2 to 4 atoms): 84 to 162 s each on 8 vCPUs (AMD EPYC).", "a search of the faces with the learned potential PET-MAD, 2 runs (24 atoms): 57 to 95 s each on 16 vCPUs (Intel Xeon).", "a film's r²SCAN+rVV10 relaxation in VASP, with steps from PET-MAD (24 atoms): 259 s on 16 vCPUs (AMD EPYC).", "relaxations with the learned potential PET-MAD (24 atoms): 29 s on 8 vCPUs (Intel Xeon).", "a film's single points in VASP, in r²SCAN+rVV10, r²SCAN, PBEsol and the LDA, with Bader's charges by critic2 (24 atoms): 320 s on 16 vCPUs (Intel Xeon).", "a film's one-shot HSE06 single point in VASP, after one in r²SCAN+rVV10 (24 atoms): 244 s on 16 vCPUs (AMD EPYC).", "a crystal's single points in VASP, in r²SCAN+rVV10, r²SCAN, PBEsol and the LDA, with Bader's charges by critic2, 3 runs (2 to 4 atoms): 77 to 229 s each on 8 vCPUs (AMD EPYC).", "a crystal's one-shot HSE06 single point in VASP, after one in r²SCAN+rVV10, 3 runs (2 to 4 atoms): 55 to 73 s each on 8 vCPUs (AMD EPYC)."]}